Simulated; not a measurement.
{"formula": "KNi(N2HS2)(CN)2", "space_group": "P2_1/c", "property": "band gap", "method": {"name": "HSE06, without phonons or spin–orbit coupling, but for the values that name the coupling", "program": "dft", "known_error": "In our tests on eight compounds of Cr, Fe, Co or Ni without moments, HSE06's gap was always wider than the measured one, by 0.5 to 2.3 eV, about as much as it lay above plain r²SCAN's."}, "notes": ["HSE06's band edges were sought on its k-mesh, at points where the ground state's bands lie at or near their edges, and where its own levels pointed to a narrower gap. So a place that symmetry doesn't fix is usually taken from those bands, and is only rough.", "Coordinates of k are in the reciprocal axes of the conventional cell."], "structure": {"cell": {"a": 4.007, "b": 18.008, "c": 10.361, "beta": 95.07}, "sites": [["K", "4e", 0.2208, 0.0703, 0.1426], ["Ni", "4e", 0.2984, 0.1203, 0.701], ["C", "4e", 0.256, 0.02, 0.6715], ["C", "4e", 0.4604, 0.5996, 0.6474], ["N", "4e", 0.0426, 0.1436, 0.5503], ["N", "4e", 0.1291, 0.2232, 0.1205], ["N", "4e", 0.2322, 0.5444, 0.1623], ["N", "4e", 0.3135, 0.5826, 0.5494], ["H", "4e", 0.062, 0.6069, 0.018], ["S", "4e", 0.0482, 0.7277, 0.9878], ["S", "4e", 0.3519, 0.2351, 0.7428]], "relaxed_in": "r²SCAN+rVV10", "starting_structure": "a calculated one from the Materials Cloud three-dimensional crystals database, as copied in the data set Massive Atomic Diversity"}, "values": {"band_gap_eV": 2.46, "gap_type": "direct", "valence_top_at": "near k = (0.3, 0.06, 0.06)", "conduction_bottom_at": "near k = (0.3, 0.06, 0.06)", "least_direct_gap_eV": 2.46, "band_gap_with_spin_orbit_eV": 2.45}, "ground_state": {"method": "r²SCAN+rVV10", "program": "dft", "energy_above_hull_meV_per_atom": 331, "band_gap_eV": 1.65, "magnetic_order": "none"}, "notes_on_the_results": {"notes": ["The gap with spin–orbit coupling is HSE06's, less the 0.01 eV that the coupling takes from the gap in r²SCAN on this structure."]}, "run_times": {"this_property": ["HSE06 single point with band energies (44 atoms, 12 k-points, bands at 9 k-points): 31 s on 32 vCPUs (AMD EPYC).", "r²SCAN single point, 2 runs (44 atoms): 8 s (16 k-points) and 32 s (48 k-points) on 16 vCPUs (Intel Xeon).", "r²SCAN single point with band energies, 3 runs (44 atoms, 16 k-points): from 24 s (bands at 43 k-points) to 30 s (bands at 44 k-points) on 16 vCPUs, summing to 82 s.", "r²SCAN+SOC single point with band energies (44 atoms, 16 k-points, with a search for the band edges over many further k-points): 40 s on 16 vCPUs (Intel Xeon).", "Together these used 60 vCPU-minutes.", "Of these, the runs added for a study of the band edges with spin–orbit coupling (methods run: r²SCAN, r²SCAN+SOC) used 43 vCPU-minutes.", "A calculation may also rest on runs that weren't added for it."]}}